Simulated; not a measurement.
{"formula": "BiMn2O5", "space_group": "Pbam", "property": "the elastic constants, and the bulk, shear and Young's moduli", "method": {"name": "small strains, starting from the crystal as relaxed in rVV10", "program": "VASP 6.6.1", "run_in": "rVV10", "as_run": ["VASP strained the relaxed crystal, in rVV10."], "by_quantity": ["bulk modulus: rVV10, Hill's mean"], "in_general": "The cell is strained slightly along each independent direction, its atoms are relaxed, and the elastic constants are read from the stresses, in the ground state's own method and magnetic order. The moduli are Hill's means for a dense polycrystal at 0 K. They say how a perfect crystal gives at first, and nothing of when it yields or breaks. Our DFT code, VASP or ABINIT gives the forces and stresses, and our own scripts fit the constants to them. Outside our DFT code they also relax the atoms, and they correct VASP's stress for its cutoff."}, "notes": ["VASP strained the relaxed crystal, in rVV10."], "values": {"bulk_modulus_in_GPa": 146, "shear_modulus_in_GPa": 69, "Young's_modulus_in_GPa": 180}, "structure": {"cell": {"a": 7.567, "b": 8.668, "c": 5.795}, "sites": [["Bi", "4g", 0.1514, 0.3312, 0], ["Mn", "4e", 0, 0, 0.2605], ["Mn", "4h", 0.0985, 0.6473, 0.5], ["O", "4f", 0, 0.5, 0.2853], ["O", "4g", 0.1555, 0.0537, 0], ["O", "4h", 0.1494, 0.0706, 0.5], ["O", "8i", 0.1081, 0.7971, 0.2551]], "relaxed_in": "rVV10", "starting_structure": "a measured one from the Crystallography Open Database"}, "notes_on_the_results": {"notes": ["Elastic constants in GPa (atoms relaxed under strains of about 1%, x along a and y in the plane of a and b): C₁₁ = 170, C₁₂ = 107, C₁₃ = 94.3, C₂₂ = 292, C₂₃ = 116, C₃₃ = 269, C₄₄ = 76.6, C₅₅ = 71.9, C₆₆ = 66.6.", "A polycrystal, by Hill's mean: bulk modulus 146 GPa, shear modulus 69.4 GPa, Young's modulus 180 GPa, Poisson's ratio 0.30."]}, "run_times": {"this_calculation": ["The learned potential PET-OMat, finite-difference Hessian to precondition DFT's relaxation, 7 runs (64 atoms): 22 to 31 s each on 4 vCPUs (AMD EPYC), summing to 3.3 min.", "VASP, rVV10 relaxation in a fixed cell for the elastic constants, 7 runs (64 atoms, 105 k-points, spin-polarised): from 2.5 h (2 steps) to 9.6 h (4 steps) on 32 vCPUs, summing to 42 h.", "Together these used 1341 vCPU-hours."]}}